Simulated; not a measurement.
{"formula": "C12H14Cl2N2OS", "space_group": "P-1", "property": "band gap", "method": {"name": "HSE06, without phonons or spin–orbit coupling, but for the values that name the coupling", "program": "dft", "known_error": ""}, "notes": ["Coordinates of k are in the reciprocal axes of the conventional cell."], "structure": {"cell": {"a": 5.641, "b": 10.492, "c": 11.643, "alpha": 89.8, "beta": 86.1, "gamma": 78.21}, "sites": [["C", "2i", 0.0083, 0.2666, 0.4485], ["C", "2i", 0.0288, 0.886, 0.7021], ["C", "2i", 0.0961, 0.8315, 0.5924], ["C", "2i", 0.152, 0.1573, 0.2305], ["C", "2i", 0.1851, 0.3084, 0.3785], ["C", "2i", 0.2059, 0.4663, 0.7718], ["C", "2i", 0.2262, 0, 0.8389], ["C", "2i", 0.2569, 0.2269, 0.7892], ["C", "2i", 0.2602, 0.2542, 0.2702], ["C", "2i", 0.2607, 0.366, 0.9656], ["C", "2i", 0.3314, 0.3472, 0.8365], ["C", "2i", 0.392, 0.6724, 0.1878], ["H", "2i", 0.0091, 0.4821, 0.7873], ["H", "2i", 0.0428, 0.6928, 0.4662], ["H", "2i", 0.068, 0.3672, 0.9852], ["H", "2i", 0.1306, 0.0677, 0.6849], ["H", "2i", 0.2104, 0.112, 0.147], ["H", "2i", 0.249, 0.4559, 0.6793], ["H", "2i", 0.2644, 0.5528, 0.8019], ["H", "2i", 0.2963, 0.4595, 0.9927], ["H", "2i", 0.2946, 0.7577, 0.1442], ["H", "2i", 0.3652, 0.2912, 0.0178], ["H", "2i", 0.3322, 0.5865, 0.1573], ["H", "2i", 0.3419, 0.6833, 0.2799], ["H", "2i", 0.3825, 0.1195, 0.9309], ["H", "2i", 0.4052, 0.2849, 0.2187], ["O", "2i", 0.1714, 0.2264, 0.6952], ["N", "2i", 0.1296, 0.9896, 0.7384], ["N", "2i", 0.2958, 0.1173, 0.8572], ["S", "2i", 0.267, 0.8856, 0.9403], ["Cl", "2i", 0.3082, 0.8894, 0.5035], ["Cl", "2i", 0.3192, 0.4301, 0.4284]], "relaxed_in": "r²SCAN+rVV10", "starting_structure": "a measured one from the Crystallography Open Database"}, "values": {"band_gap_eV": 3.85, "gap_type": "direct", "valence_top_at": "zone-boundary point k = (0.5, 0.5, 0)", "conduction_bottom_at": "zone-boundary point k = (0.5, 0.5, 0)", "least_direct_gap_eV": 3.85, "band_gap_with_spin_orbit_eV": 3.85}, "ground_state": {"method": "r²SCAN+rVV10", "program": "dft", "energy_above_hull_meV_per_atom": 233, "band_gap_eV": 3.02, "magnetic_order": "none"}, "notes_on_the_results": {"notes": ["Spin–orbit coupling doesn't change the gap in r²SCAN on this structure, and so is taken not to change HSE06's."]}, "run_times": {"this_property": ["HSE06 single point with band energies (64 atoms, 12 k-points, bands at 4 k-points): 44 s on 32 vCPUs (Intel Xeon).", "r²SCAN single point, 2 runs (64 atoms): 10 s (16 k-points) and 30 s (72 k-points) on 16 vCPUs (Intel Xeon).", "r²SCAN single point with band energies, 3 runs (64 atoms, 16 k-points): from 7 s (bands at 24 k-points) to 62 s (bands at 80 k-points) on 16 vCPUs, summing to 98 s.", "r²SCAN+SOC single point with band energies (64 atoms, 16 k-points, with a search for the band edges over many further k-points): 33 s on 16 vCPUs (Intel Xeon).", "Together these used 69 vCPU-minutes.", "Of these, the runs added for a study of the band edges with spin–orbit coupling (methods run: r²SCAN, r²SCAN+SOC) used 46 vCPU-minutes.", "A calculation may also rest on runs that weren't added for it."]}}